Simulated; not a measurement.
{"property": "core-level binding energies and their shifts (XPS)", "surface": "bare W(110)", "species": "HBr (hydrogen bromide), adsorbed whole. Its Br is bonded to 2 W of the surface.", "structure_from": "r²SCAN+rVV10 in our DFT code relaxed it, after a search with a learned potential. It's the lowest structure found in which the adsorbate stays whole, but the search also met a lower product of a reaction. In that functional it lies at -0.53 eV from the clean slab and the free adsorbate.", "series": ["Core levels after adsorption of the hydrides of Ge, As, Se and Br on bare W(110), changing the element", "Core levels after adsorption of the hydrogen halides on bare W(110), changing the halogen", "Core levels after adsorption of HBr on the close-packed faces of bare metals, changing the metal", "Core levels after adsorption of HBr on the metals, nitrides and oxides that meet in selective deposition, changing the surface"], "slab": "The slab was cut from the bulk crystal, with 4 atomic layers. The lowest 2 are held at the bulk's places. Here its cell has 64 W, Br and H in all, on 1.13 nm², which makes 0.88 of the added species per nm².", "definition": "A binding energy is the energy that takes one electron out of that atom's core shell, with the other electrons relaxed and the nuclei held, as in the main line of an X-ray photoelectron spectrum (XPS). It counts from the Fermi level. For a shift from a gas, the clean face's work function is added. A shift is this line less the other, so that a positive one is a higher binding energy. Its initial-state part is the change in the depth of the shell's Kohn–Sham level without a hole, and its final-state part is the rest, which is negative where the hole is better screened. Satellites, multiplets and vibrations are left out.", "method": "Plane-wave PAW DFT in VASP 6.6.1, in r²SCAN, RPBE and PBEsol, all on that one structure, with a cutoff of 450 eV, real-space projectors, Gaussian smearing of 0.15 eV, a Γ-centred 3×3 mesh, and the Coulomb kernel cut off across the vacuum. The PAW files are W_sv_GW, Br_GW and H. Each energy is the difference of two self-consistent total energies, with and without the hole (ΔSCF). The hole is spherical and has no spin, and the rest of the core is frozen. The runs have no spin. The electron goes to the Fermi level. Our own classical correction, for a charge and its mirror image with the calculated dipole, takes out the repulsion of the hole's periodic images. Charges are Bader's, from critic2, and count the hole's own. They're only a rough guide to a shift, since a hole makes its atom's basin swell, and the border between two atoms of one element moves easily. So a species' gain of Bader electrons overstates what the hole draws from the slab, most of all where its atom is bonded to the surface. A bond here is a distance within about 0.4 Å of the sum of two covalent radii.", "scale": "The calculation gives only differences, so each functional is made to match one measured line of each element, which no shift depends on: Br 3d5/2 at 77.36 eV in HBr gas (as given by Beach, 1985); W 4f7/2 at 31.4 eV from the Fermi level in tungsten (as given by the X-Ray Data Booklet).", "known_errors": "Our lab check was on faces of metals, clean and with atoms or small molecules. r²SCAN missed 19 measured shifts of the substrate's own top atoms by 0.07 eV on average, or 20% of their mean size (RPBE by 0.06 eV and PBEsol by 0.06 eV), and by 0.1 at most, and had the right sign in 15 of the 15 of 0.2 eV or more. It missed 34 binding energies by 0.20 eV on average, or 0.05% (RPBE by 0.26 eV and PBEsol by 0.27 eV), and by 0.7 at most. In a change of those from one species or surface to another it missed by 0.29 eV, or 23% of the changes' mean size. That met our own marks. It had no case like this one, with such a species on this sort of substrate, so these values' errors may be larger. On the molecules by which we chose the PAW files, r²SCAN's shifts differed on average from those of all-electron PySCF, whose whole core relaxes, by 0.08 eV for Br (3%; 4 molecules; 0.01 eV in the final-state part alone) and 0.07 eV for W (1%; 4 molecules; 0.03 eV in the final-state part alone). In tests on Al, Cu or Ru, a line moved by 0.02 eV on average and 0.07 at most with the holes twice as far apart, at the same coverage (6 holes, in PBEsol); by 0.01 eV on average and 0.02 at most with a finer k-mesh (6 holes, in PBEsol); by 0.04 eV on average and 0.14 at most with a cutoff of 600 eV and exact projectors (6 holes, in r²SCAN). At the top of a tall species the holes' distance moved one by 0.11 eV. No thicker slab of a metal was tested. No shift of a surface species from a free molecule was checked against measurements, and such a one also has the error of the face's vacuum level. The lines are for this coverage, and include the field of the species in the other cells. In three PBEsol tests outside metals, a quarter of the coverage moved a line by 0.14 to 0.37 eV, or 14 to 27% of the species' change to the vacuum level. A line also depends on its structure: bonds 0.02 Å shorter moved one molecule's Hf 4f by 0.22 eV.", "substrate": {"about": "Its own lines are of a hole in a supercell of 64 atoms of the bulk crystal, at the slab's calculated lattice. The scales' crystals have lattices of their own, so even a pure metal's line can differ a little from the one that sets its scale.", "binding_energy_eV": {"W 4f7/2": {"r²SCAN": 31.39, "RPBE": 31.39, "PBEsol": 31.39}}, "clean_face's_work_function_eV": {"r²SCAN": 4.92, "RPBE": 4.68, "PBEsol": 4.92}, "work_function_with_the_species_in_r²SCAN_eV": 4.34}, "lines": [{"line": "Br 3d5/2", "atom": "Br1", "which_is": "Br in HBr, bonded to H, and to 2 W of the surface", "atoms_like_it_with_itself": 1, "bond_lengths_ang": {"H": [1.48], "surface W": [2.74, 2.78]}, "height_over_the_clean_face's_outermost_heavy_atom_ang": 2.4, "binding_energy_eV": {"r²SCAN": 71.02, "RPBE": 71.0, "PBEsol": 70.99}, "shifts": [{"from": "free HBr's Br bonded to H", "eV": {"r²SCAN": -1.42, "RPBE": -1.67, "PBEsol": -1.46}, "initial-state_part_in_r²SCAN_eV": 2.58, "final-state_part_in_r²SCAN_eV": -4.0}], "in_r²SCAN": {"bader_charge_without_and_with_the_hole_e": [-0.19, 0.1], "species'_gain_of_bader_electrons_with_the_hole": 0.76, "correction_for_the_hole's_images_already_included_eV": 0.0}}, {"line": "W 4f7/2", "atom": "W2", "which_is": "surface W bonded to 10 W, and to Br of the species", "atoms_like_it_with_itself": 2, "bond_lengths_ang": {"W": "2.70 to 3.19", "species Br": [2.78]}, "height_over_the_clean_face's_outermost_heavy_atom_ang": 0.0, "binding_energy_eV": {"r²SCAN": 31.22, "RPBE": 31.24, "PBEsol": 31.25}, "shifts": [{"from": "the substrate's own line", "eV": {"r²SCAN": -0.17, "RPBE": -0.16, "PBEsol": -0.15}, "initial-state_part_in_r²SCAN_eV": 0.0, "final-state_part_in_r²SCAN_eV": -0.17}], "in_r²SCAN": {"bader_charge_without_and_with_the_hole_e": [0.03, -0.54], "correction_for_the_hole's_images_already_included_eV": 0.0}}], "agreement_of_the_functionals": {"shifts_whose_sign_they_agree_on": 2, "shifts_whose_sign_they_disagree_on": 0, "their_mean_span": "0.14 eV, or 17% of the shifts' mean size"}, "clean_face's_top_atoms'_binding_energies_in_r²SCAN_eV": ["W bonded to 10 W, 0.0 Å deep: 31.16", "W bonded to 14 W, 2.2 Å deep: 31.40"], "structure": {"about": "In Å, with z along the outward normal. The atoms with lines are numbered, and the rest of the species and the slab's nearest atoms follow.", "cell_ang": [[10.951, 0.0, 0.0], [-3.65, 10.325, 0.0], [0.0, 0.0, 20.0]], "atoms": ["Br1 0.00 0.00 0.00", "W2 0.61 -1.30 -2.38", "H 1.30 0.38 0.60", "W 1.49 0.00 -4.57", "W -0.33 -2.58 -4.58", "W 1.50 -3.86 -2.42", "W 3.34 -1.27 -2.41", "W -0.35 1.31 -2.38", "W -2.18 -1.30 -2.44", "W 2.40 -2.57 -4.58", "W -1.24 0.01 -4.57", "W -1.24 -3.87 -2.42", "W 2.44 1.31 -2.45"]}, "run_times": ["the ground state of a slab in VASP, in PBEsol and then RPBE and then r²SCAN (66 atoms): 12,101 s on 16 vCPUs (Intel Xeon).", "a core hole of a slab in VASP, in PBEsol and then RPBE and then r²SCAN, 2 runs (66 atoms): 5,206 to 6,311 s each on 16 vCPUs (Intel Xeon)."]}